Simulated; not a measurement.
{"formula": "NiPt6Zn", "space_group": "P4/mmm", "property": "electric field gradients and quadrupole couplings", "method": {"name": "r²SCAN", "program": "our DFT code", "known_error": "These runs use our DFT code's usual PAW data, as the ground state did."}, "notes": ["The gradients are for atoms at rest. Vzz is the tensor's principal value of largest size. A coupling is the size of eQVzz/h, for the isotope's tabulated quadrupole moment Q (Stone, IAEA, INDC(NDS)-0833, 2021). A site's number counts its element's sites in the structure's order.", "Spin–orbit coupling is left out, which can move the gradients at and beside Pt. In our tests it moved some heavy elements' by next to nothing, and Bi's in Bi₂Se₃ by over half.", "The gradients are those of the magnetic state, whose order, uneven filling of the orbitals or slight distortion can give a site a gradient or an asymmetry that the structure's symmetry forbids. Where it makes a site's atoms differ, the largest is given. An NQR line leaves out the hyperfine field of that order, which would split it.", "The remaining notes are on the crystal's structure and ground state.", "r²SCAN can give a metal moments that are too large, or that the real one lacks, and can choose the wrong order."], "caution": "Some of these results are doubtful; see the notes after them.", "values": {"sites": {"Ni": {"Vzz_1e21_V_per_m2": 4.7, "asymmetry": 0.0, "isotope": "61Ni", "quadrupole_coupling_size_MHz": 18.4, "highest_NQR_line_MHz": 9.21}, "Pt1": {"Vzz_1e21_V_per_m2": -4.08, "asymmetry": 0.0, "Vzz_axis": "along c"}, "Pt2": {"Vzz_1e21_V_per_m2": -7.79, "asymmetry": 0.0, "Vzz_axis": "along c"}, "Pt3": {"Vzz_1e21_V_per_m2": -6.15, "asymmetry": 0.05, "Vzz_axis": "at right angles to c"}, "Zn": {"Vzz_1e21_V_per_m2": 0.01}}}, "structure": {"cell": {"a": 3.88, "c": 7.726}, "sites": [["Ni", "1a", 0, 0, 0], ["Pt", "1c", 0.5, 0.5, 0], ["Pt", "1d", 0.5, 0.5, 0.5], ["Pt", "4i", 0, 0.5, 0.2465], ["Zn", "1b", 0, 0, 0.5]], "relaxed_in": "r²SCAN", "starting_structure": "a calculated one from the Alexandria database"}, "ground_state": {"method": "r²SCAN", "program": "our DFT code", "energy_above_hull_meV_per_atom": 12, "magnetic_order": "antiferromagnetic"}, "notes_on_the_results": {"notes": ["By Löwdin's projections in our DFT code, Pt1's d orbitals hold 8.98 electrons, and dxy + dx²−y² − (dxz + dyz)/2 − dz² is +0.10, with z along the axis of Vzz; Pt2's d orbitals hold 9.07 electrons, and dxy + dx²−y² − (dxz + dyz)/2 − dz² is +0.11, with z along the axis of Vzz; Pt3's d orbitals hold 9.02 electrons, and dxy + dx²−y² − (dxz + dyz)/2 − dz² is +0.10, with z along the axis of Vzz. These counts move charge from anions to cations, so they compare only between sites with like neighbours, and to about 0.03 electron. A positive imbalance makes Vzz more positive, but uneven p orbitals, which aren't counted, often outweigh it.", "The gradient at Pt1, Pt2 and Pt3 is what is left of large parts that cancel.", "The gradient at Ni is less sure than the known error says. In our repeats of gradients over 0.3 × 10²¹ V/m² that passed our other checks, our DFT code's and VASP's sizes differed by over a quarter at 17 of 48 sites of Ni, against 4% of the sites of most other elements.", "At Ni and Zn, a coarser mesh of k-points may change the gradient by up to a quarter, or by 0.04 × 10²¹ V/m² where it is small.", "We haven't compared a gradient at Pt1, Pt2 and Pt3 with measurement, so the known error doesn't cover it.", "At Zn the asymmetry comes out as 0.00, and 67Zn's coupling and highest NQR line as 0.017 and 0.005 MHz. Only Vzz is given as a value, and it shows only that the gradient is near zero, since in a metal so small a one may be mostly the k-mesh's noise."]}, "run_times": {"this_property": ["Our DFT code, r²SCAN single point with electric field gradients (16 atoms, 864 k-points, spin-polarised): 2.0 min on 16 vCPUs (Intel Xeon).", "Our DFT code, r²SCAN single point with electric field gradients on a coarser k-mesh as a check (16 atoms, 392 k-points, spin-polarised): 2.7 min on 4 vCPUs (Intel Xeon).", "Our DFT code, r²SCAN single point (16 atoms, 400 k-points, spin-polarised): 55 s on 16 vCPUs (Intel Xeon).", "Together these used 58 vCPU-minutes."]}}